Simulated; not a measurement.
{"formula": "Sc5Mg4Hf", "space_group": "P4/mmm", "property": "plasma frequency and Fermi velocity", "method": {"name": "r²SCAN", "program": "The DFT code and BoltzTraP2 26.3.1", "known_error": "In our tests on 28 metals, its plasma frequencies missed the measured ones by 13% in the median and were mostly too high, most of all in the magnets Fe and FeSn, at 1.7 and 2.6 times the measured."}, "notes": ["BoltzTraP2 interpolated the bands from 240 irreducible k-points. The sums over the Fermi surface are at 300 K, without spin–orbit coupling. The plasma frequency is Drude's, unscreened. All electrons are taken to have one mean free path λ, which isn't calculated. Correlations that make electrons heavier are left out."], "values": {"plasma_frequency_eV": 3.1, "rms_fermi_velocity_1e5_m_per_s": 3.29, "resistivity_times_mean_free_path_1e-16_ohm_m2": 18.4, "lowest_plasma_frequency_eV": 1.55, "highest_plasma_frequency_eV": 3.64, "resistivity_times_mean_free_path_along_best_axis_1e-16_ohm_m2": 13.6, "resistivity_times_mean_free_path_along_worst_axis_1e-16_ohm_m2": 62.8}, "structure": {"cell": {"a": 3.25, "c": 22.167}, "sites": [["Sc", "1a", 0, 0, 0], ["Sc", "2g", 0, 0, 0.1999], ["Sc", "2g", 0, 0, 0.4027], ["Mg", "2h", 0.5, 0.5, 0.0999], ["Mg", "2h", 0.5, 0.5, 0.2993], ["Hf", "1d", 0.5, 0.5, 0.5]], "relaxed_in": "r²SCAN", "starting_structure": "a calculated one from the Alexandria database"}, "ground_state": {"method": "r²SCAN", "program": "dft", "energy_above_hull_meV_per_atom": 19, "magnetic_order": "none"}, "notes_on_the_results": {"notes": ["The plasma frequency is 3.64 eV in the ab plane and 1.55 along c, with a root mean square of 3.10. On their own k-mesh, these sums have 0.80 states per eV and atom at the Fermi level.", "The resistivity times λ is 13.6 × 10⁻¹⁶ Ω m² in the ab plane and 62.8 along c, with a harmonic mean of 18.4."]}, "run_times": {"this_property": ["r²SCAN single point with band energies (10 atoms, 196 k-points, bands at 56 k-points): 24 s on 4 vCPUs (AMD EPYC).", "r²SCAN single point with band energies, 4 runs (10 atoms, 196 k-points): from 14 s (bands at 108 k-points) to 22 s (bands at 320 k-points) on 16 vCPUs (AMD EPYC), summing to 70 s.", "BoltzTraP2, band interpolation and Boltzmann transport, 3 runs (10 atoms): from 4 s (9 bands, 108 irreducible k-points) to 6 s (10 bands, 56 irreducible k-points) on 4 vCPUs (AMD EPYC), summing to 15 s.", "Together these used 21 vCPU-minutes."]}}